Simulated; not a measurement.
{"formula": "PtO2N2", "space_group": "R-3m", "property": "point defect", "of": {"defect": "S on O's site"}, "method": {"name": "HSE06 supercell at one k-point, with the atoms held where r²SCAN+rVV10 left them after a search in PBEsol, and corrected for its size", "program": "VASP 6.6.1, with our DFT code for the band gap and the permittivities, and pydefect 0.10.1 for the correction"}, "notes": ["Charges from +2 to −2 were calculated, in a supercell of 65 atoms whose images lie 10.2 Å apart. There, at one mean-value k-point, away from Γ, VASP relaxed twelve defect structures with PBEsol, and then, with r²SCAN+rVV10, the best at each charge that the defect held. A relaxation stops, often at its first step in the second functional, once it is predicted to gain under 4 meV more in the first or 8 meV in the second, and that gain is counted. One that runs out of steps may have up to 50 meV left. The size correction (after Kumagai and Oba) uses a static permittivity of 2.6 to 7.6 by axis.", "An electron that might trap itself beside it wasn't sought. Only the nearest neighbours are listed, so longer bonds may be left out.", "In such a compound of Pt, HSE06's gap may be too wide as well as too narrow, and the levels' depths err with it.", "The remaining notes are on the crystal's structure and ground state.", "In our tests on compounds of Rh, Ir, Pd, Pt or Au with oxygen or a halogen, the gap in r²SCAN+rVV10 was typically 30 to 50% narrower than HSE06's, which may itself be too wide."], "structure": {"cell": {"a": 3.134, "c": 23.612}, "sites": [["Pt", "3a", 0, 0, 0], ["O", "6c", 0, 0, 0.2942], ["N", "6c", 0, 0, 0.4768]], "relaxed_in": "r²SCAN+rVV10", "starting_structure": "a calculated one from the Alexandria database"}, "values": {"host_band_gap_eV": 3.35, "stable_charges": [0], "transition_levels": []}, "ground_state": {"method": "r²SCAN+rVV10", "program": "our DFT code", "energy_above_hull_meV_per_atom": 73, "magnetic_order": "none"}, "notes_on_the_results": {"notes": ["VASP then ran HSE06 on one of the defect's structures and on the perfect cell, with the atoms held. Those are the states that were stable in r²SCAN or might become so, and the hybrid hasn't tested any other charge. The valence-band top is the perfect cell's highest level, moved by r²SCAN's step from its k-point to the true top, and the gap of 3.3 eV is HSE06's by our DFT code. These values leave out spin–orbit coupling, which widens the ground state's gap by 0.02 eV.", "The defect is neutral at every Fermi level, with no level found in the gap. No positive state was found to be stable in the gap. No negative state was found to be stable in the gap.", "Counting from the valence-band top, the study from r²SCAN+rVV10's energies, in the same gap, has no level in the gap.", "At a charge of 0, it has 3 Pt at 2.27 Å, where O had 3 Pt at 2.03 Å, and lies 0.4 Å off the site."], "on_the_method": {"known_error": "This sort of defect wasn't checked systematically, but donors' levels deeper than 0.1 eV were 0.3 eV from measured ones on average, and anion vacancies' 0.5 eV."}}, "run_times": {"this_property": ["Our DFT code, r²SCAN single point, 2 runs (5 atoms): 5 s (169 k-points) and 7 s (722 k-points) on 4 vCPUs (AMD EPYC).", "Our DFT code, r²SCAN single point with band energies, 4 runs (5 atoms): from 5 s (169 k-points, bands at 15 k-points) to 6 s (169 k-points, bands at 42 k-points) on 4 vCPUs (AMD EPYC), summing to 22 s.", "Our DFT code, HSE06 single point with band energies (5 atoms, 169 k-points, bands at 4 k-points): 29 s on 16 vCPUs (AMD EPYC).", "Our DFT code, r²SCAN DFPT Γ-point phonons, permittivity and Born charges with their ground state (5 atoms, 338 k-points, further k-points of its own for the field's response): 12 s on 16 vCPUs (AMD EPYC).", "pydefect, finite-size charge corrections, 10 runs: 2 to 4 s each on 4 vCPUs (AMD EPYC), summing to 31 s.", "Its runs, timed or not, include those on the perfect crystal, and the semilocal search for the defect's structures."]}}